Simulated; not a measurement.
{"formula": "HfRh4Zn2Al", "space_group": "P4/mmm", "property": "electron–phonon coupling and superconductivity", "method": {"name": "Harmonic phonons and their coupling to the electrons by linear response in r²SCAN, without spin–orbit coupling, and then the isotropic Eliashberg equations, with an assumed μ* of 0.13, the conventional value (arXiv:cond-mat/9604124), which we take at the phonons' root mean square energy", "program": "dft", "known_error": "In our tests on 39 superconductors it gave 0.3 to 5.5 times the measured transition temperature, and typically 1.3 times, on 20 its λ was typically 1.5 times the value inferred from experiment, and a few metals that hardly superconduct, or don't, got transitions of up to 12 K."}, "notes": ["The mesh of phonons stands for a supercell 12 Å wide. The electrons' smearing of 0.4 eV, with which the phonons were calculated, can hide a weak charge-density wave. For the sums over the Fermi surface, the phonons and their coupling were interpolated onto a much denser mesh.", "A transition temperature of zero means that none was found down to 0.1 K."], "caution": "Some of these results are doubtful; see the notes after them.", "values": {"electron_phonon_coupling_lambda": 0.11, "lambda_by_the_element_that_moves": {"Hf": 0.02, "Rh": 0.06, "Zn": 0.02, "Al": 0.01}, "three_lowest_branches_share_of_lambda_percent": 28, "most_strongly_coupled_share_of_the_zone_that_gives_half_of_lambda_percent": 36, "superconducting_temperature_K": 0.0, "superconducting_temperature_at_other_mu_star_K": {"0.10": 0, "0.16": 0}, "superconducting_temperature_anisotropic_K": 0.0, "sommerfeld_coefficient_with_phonon_enhancement_mJ_per_K2_per_mol_of_formula_units": 4.9, "states_of_both_spins_at_fermi_level_per_eV_per_atom": 0.23, "plasma_energy_eV": 4.0, "root_mean_square_fermi_speed_1e6_m_per_s": 0.61, "coupling_weighted_logarithmic_mean_phonon_energy_meV": 17, "coupling_weighted_root_mean_square_phonon_energy_meV": 20, "lambda_times_mean_square_phonon_energy_meV2": 45, "phonon_energy_below_which_half_of_lambda_lies_meV": 18, "highest_phonon_energy_meV": 39}, "structure": {"cell": {"a": 4.291, "c": 6.147}, "sites": [["Hf", "1a", 0, 0, 0], ["Rh", "4i", 0, 0.5, 0.2623], ["Zn", "1b", 0, 0, 0.5], ["Zn", "1c", 0.5, 0.5, 0], ["Al", "1d", 0.5, 0.5, 0.5]], "relaxed_in": "r²SCAN", "starting_structure": "a calculated one from the Open Quantum Materials Database"}, "ground_state": {"method": "r²SCAN", "program": "dft", "energy_above_hull_meV_per_atom": 0, "magnetic_order": "none"}, "notes_on_the_results": {"notes": ["The density of states is averaged over much less than 0.1 eV, and a mean over that range differs from it.", "With an eighth of the points on the mesh for the Fermi surface, λ comes out within 1%. The full mesh's density of states is within 3% of the converged one. The phonons' own mesh wasn't refined. At q = (0.5, 0, 0), q = (0.5, 0, 0.5), q = (0.5, 0.5, 0) and q = (0.5, 0.5, 0.5) in the reciprocal axes of the cell that is given, where a distortion would double the primitive cell, the phonons are merely interpolated, so an instability there could be missed."]}, "run_times": {"this_property": ["r²SCAN single point, 2 runs (8 atoms): 7 s (96 k-points) and 16 s (768 k-points) on 4 vCPUs (Intel Xeon).", "r²SCAN relaxation (8 atoms, 360 k-points, 4 steps): 17 s on 4 vCPUs (Intel Xeon).", "r²SCAN DFPT electron–phonon coupling with its ground state, Boltzmann resistivity and Eliashberg equations (8 atoms, 486 k-points, 18-point q-mesh, 9,216-point fine k- and q-mesh): 10 min on 60 vCPUs (Intel Xeon).", "Together these used 10 vCPU-hours."]}}